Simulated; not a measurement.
{"material": "amorphous ZrO₂", "defect": "interstitial Li", "method": "These results are calculated by density functional theory, in the hybrid HSE06 unless a key names another functional. The film is modelled by 6 periodic cells, with no surface, which were chosen from 12 for a low energy and a wide gap. First the learned potential PET-MAD-S 1.6 quenched them from the melt at about 70 K/ps, with springs to keep hot anions from pairing. r²SCAN then aged each by keeping whichever of over 100 local disturbances lowered it, and r²SCAN+rVV10 relaxed it to zero stress. Plain r²SCAN then relaxed its atoms once more. Each site is a random hollow of a cell. The film only relaxes about the defect, and isn't melted or annealed with it, so an impurity that was there during growth may be bonded otherwise. The search can move the defect by a bond or more, and to another place at each charge. Our plane-wave PAW DFT code relaxed each charge at fixed volume and spin, first in r²SCAN (500 eV) from distorted starts and from the neighbouring charges' structures, and then in HSE06 (450 eV) from the best of those, at Γ. Spin–orbit coupling and zero-point motion are left out. Charged cells have Kumagai and Oba's correction, and vertical levels that of Gake et al., both in our own code, with the film's dielectric constants from perturbation theory in r²SCAN, at Γ in one to three of its cells.", "known_error": "In our tests, mostly on vacancies, H and main-group guests in oxides and nitrides, a site's thermodynamic level in HSE06 moved by 0.05 eV in VASP at the same structures (root mean square), by 0.2 in a cell four times as large, and by 0.2 with 60% more starts, which moved a mean of six sites by 0.1. Most hardly moved, and a few by 1 eV or more. Those starts moved HSE06's vertical levels by 0.4 eV, and formation energies in both HSE06 and r²SCAN by 0.2, apart from two sites in Si₃N₄. Where we compared them, HSE06's gaps of such cells lay from about 1.5 eV under measured ones (SiO₂ and AlN) to about 1 over (Nb₂O₅), so whether a level near an edge is in a real film's gap isn't settled.", "check_against_measurements": "In HSE06, eleven vertical levels in amorphous oxides were 0.9 eV from measured absorption, photoemission and detrapping energies (root mean square), which misses our bar of 0.6, though an absorption also has the attraction that these leave out. The error in a change was 1.2 eV, against 2.1 for predicting none. HSE06's thermodynamic levels in two silicate glasses failed against redox potentials in melts: under 80% of pairs were in order, and changes were worse than predicting none. A melt compensates each charge and these cells don't, and the errors follow the defect's charge, by about 1 eV for each unit.", "definitions": "A level is the Fermi level at which two relaxed charges are equal in energy, whatever barrier lies between them. A vertical level keeps the atoms of its first charge, and has no attraction between electron and hole. Each method's edges are its own highest filled and lowest empty levels of the same cell with nothing added. They can be tail states, and they and the film's own traps can lie on the miscoordinated atoms that a fast quench leaves. U is the level at which a charge gains an electron less that at which it loses one. It is given only at sites where every carrier is on or beside the defect, and the spin on the Li changes in both steps with no bond between anions made or broken, so its mean needn't be the difference of the mean levels. A carrier counts as spread if under about half of it lies in a sphere of 15 atoms' volume. So small a cell can't hold a shallow, hydrogen-like state. A state with no unpaired electron is spin-restricted. Each method has its own state of each charge, which is the lowest that it found, except that one with a spread carrier has to be 0.7 eV lower to count, and one with a carrier trapped elsewhere 0.5 eV. Charges that weren't tried can be lower, as the film itself can trap further carriers. A bond is any contact within 0.45 Å of the covalent radii's sum that no third atom bridges at over 80°. Formation energies have the Fermi level at the method's own valence edge, and exchange atoms with bcc Li. They leave out what the glass itself gained, where undoing the defect shows a gain. If the Li held all the change, its formal valence would be the charge.", "charges_tried": ["+1", "0"], "sites": 6, "levels": [{"charges": "+1/0", "above_valence_edge_in_hse06_ev": {"mean": 4.6, "standard_deviation": 0.13, "sites": 6}, "below_conduction_edge_in_hse06_ev": {"mean": 0.61, "standard_deviation": 0.15, "sites": 6}, "above_valence_edge_by_site_in_hse06_ev": [4.79, 4.49, 4.67, 4.47, 4.67, 4.51], "above_valence_edge_where_all_carriers_are_on_or_beside_the_defect_in_hse06_ev": {"mean": 4.57, "standard_deviation": 0.14, "sites": 2}, "above_valence_edge_in_r2scan_ev": {"mean": 3.74, "standard_deviation": 0.13, "sites": 6}, "notes_on_hse06": ["At 4 of the 6 sites a carrier lies mainly on the film's atoms beyond the defect's first neighbours at charge 0, in a trap that the film has anyway or that the defect made.", "At 1 of the 6 sites the spin changes on the atoms beside the Li, and hardly on the Li itself."]}], "vertical_levels": [{"from_charge": "0", "to_charge": "+1", "above_valence_edge_in_hse06_ev": {"mean": 3.48, "sites": 1}, "below_conduction_edge_in_hse06_ev": {"mean": 1.5, "sites": 1}, "above_valence_edge_by_site_in_hse06_ev": [null, null, null, 3.48, null, null], "notes_on_hse06": ["At 5 of the 6 sites there is no value, as a carrier lay away from the defect, the orbital nearest the gap wasn't the defect's, the changed state wasn't found on it, or a calculation failed. The mean leaves such sites out."]}], "states_in_hse06": [{"charge": "+1", "sites_where_it_is_the_lowest_of_the_charges_tried_somewhere_in_the_gap": 6, "sites_by_unpaired_electrons": {"0": 6}, "bonds_of_the_added_Li": {"O": {"mean_number": 4.2, "mean_length_angstrom": 2.06}, "Zr": {"mean_number": 0.2, "mean_length_angstrom": 3.06}}, "formation_energy_in_r2scan_ev": {"mean": -4.31, "standard_deviation": 0.57, "sites": 6}}, {"charge": "0", "sites_by_where_its_carriers_lie": {"some trapped elsewhere in the film": 4, "on or beside the defect": 2}, "sites_where_it_is_the_lowest_of_the_charges_tried_somewhere_in_the_gap": 6, "sites_by_unpaired_electrons": {"1": 6}, "sites_by_element_with_most_spin": {"Zr": 6}, "the_guests_spin_and_bonds_are_of": "the 2 of these sites with no carrier elsewhere", "spin_on_the_added_Li_where_the_state_has_unpaired_electrons": {"mean": 0.16, "standard_deviation": 0.05, "sites": 2}, "bonds_of_the_added_Li": {"O": {"mean_number": 3.5, "mean_length_angstrom": 1.95}, "Zr": {"mean_number": 0.5, "mean_length_angstrom": 2.92}}, "formation_energy_in_r2scan_ev": {"mean": -0.57, "standard_deviation": 0.61, "sites": 6}}], "film": {"cells": 6, "atoms_in_a_cell": {"O": 72, "Zr": 36}, "atoms_of_all_its_cells_by_number_of_bonds_in_r2scan": {"O": {"2": 12, "3": 262, "4": 156, "5": 2}, "Zr": {"5": 6, "6": 79, "7": 109, "8": 21, "9": 1}}, "density_in_r2scan_rvv10_g_per_cm3": 5.51, "static_dielectric_constant_in_r2scan": 21.55, "electronic_dielectric_constant_in_r2scan": 4.72, "gap_in_hse06_ev": 5.21, "gap_in_r2scan_ev": 4.05, "cells_found_to_trap_one_hole_stably_with_nothing_added_in_hse06": "6 of 6", "level_of_that_hole_above_valence_edge_in_hse06_ev": {"mean": 0.97, "standard_deviation": 0.06, "sites": 6}, "cells_found_to_trap_one_electron_stably_with_nothing_added_in_hse06": "6 of 6", "level_of_that_electron_above_valence_edge_in_hse06_ev": {"mean": 4.61, "standard_deviation": 0.12, "sites": 6}}, "run_times": ["a batch of r²SCAN relaxations in our DFT code, 50 runs (108 to 109 atoms): 10 to 697 s each on 16 vCPUs (AMD EPYC, Intel Xeon).", "a batch of HSE06 relaxations in our DFT code, 27 runs (108 to 109 atoms): 32 to 623 s each on 16 vCPUs (AMD EPYC).", "a batch of HSE06 single points in our DFT code (109 atoms): 33 s on 16 vCPUs (AMD EPYC)."]}